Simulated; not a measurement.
{"material": "amorphous SiO₂/largely crystalline HfO₂ with an oxide layer of 75% Li and 25% Ga", "family": "dipole layers between amorphous silica and largely crystalline hafnia", "design": {"dopant": "Li", "codopant": "Ga", "share": 25}, "added_cations_1e14_per_cm2": {"Ga": 1.81, "Li": 5.44}, "method": "Learned potentials made this structure. NEP89 quenched the two films, and PET-MAD relaxed them, and then, with every mass set to 25 u, melted the middle of the stack at 5000 K, held it at 3200 K for 4.5 ps, cooled it to 1400 K in 9 ps and then to 100 K, and relaxed it. r²SCAN at 500 eV (PAW, Γ point, dipole correction) then relaxed it for up to 12 steps, towards 0.12 eV/Å. Atoms tagged 0 stayed where the potentials put them, and those tagged 2 moved as one body. The undoped stacks' and crystalline oxides' values were calculated beforehand in the DFT code, with the same PAW files. A threshold shift is the vacuum step of a blank, which is the same stack with a layer of HfO₂, less this stack's.", "check_against_measurements": "This method missed its check: for six elements, differences between mean shifts were 0.32 V off, where 0.25 was allowed and predicting no change gives 0.44. That supports a large change's direction, and not its size. The other quantities are unchecked. No measured shift was compared for Ga. No measured shift was compared for Li.", "limits": "There is no silicon channel, gate metal or fixed charge, and the layer was put at the interface by hand. The potentials have no explicit long-range electrostatics. PET-MAD's energies favour large dipoles more than r²SCAN's do, so it probably exaggerates differences between layers. The slab's free faces can set its gap. The melt's height is fixed by an assumed volume for each oxide, which the added thickness mostly repeats.", "note": "This is one small glass. Its step scatters from glass to glass by 0.6 to 1.2 V, depending on the layer, so only the mean of many is a prediction. A state's shares are as the DFT code divides it among the atoms, and another division would give other shares.", "zero_of_the_shifts": "The blank only adds HfO₂ to HfO₂, which should shift nothing, yet its vacuum step lies 0.26 ± 0.05 V from that of the stack with no layer, for an unknown cause. So the zero of these shifts is unsure by about that much, and those from the blank were mostly more negative than the measured ones.", "threshold_shift_of_all_cells_V": {"mean": -0.715, "standard_error": 0.075, "cells": 126, "mean_from_the_stack_with_no_layer": -0.449}, "r2SCAN": {"vacuum_step_hafnia_less_silica_eV": -1.18, "slab_gap_eV": 4.144, "highest_filled_state_shares": {"O": 0.94, "Si": 0.01, "Hf": 0.03, "Li": 0.01, "Ga": 0.0}, "lowest_empty_state_shares": {"O": 0.39, "Si": 0.0, "Hf": 0.6, "Li": 0.01, "Ga": 0.0}, "threshold_shift_V": -0.465, "largest_force_left_eV_per_angstrom": 0.093, "dopants": {"Ga": {"effective_coordination_number": 3.94, "oxygen_bond_angstrom": 1.839, "share_of_its_oxygens_on_Si": 0.62, "share_of_its_oxygens_on_Hf": 0.5}, "Li": {"effective_coordination_number": 3.29, "oxygen_bond_angstrom": 1.962, "share_of_its_oxygens_on_Si": 0.55, "share_of_its_oxygens_on_Hf": 0.7}}, "Si_O_Si_bridges": 41, "oxygens_on_one_Si": 14, "O_O_bonds": 0}, "structure_from_the_learned_potentials": {"cell_angstrom": [10.5, 10.5, 28.0], "elements": "O O O O O O Si Si Si O O O Si O Si Si Si Si O O O O O Si O O O Si O O Si O O O Si O O O Si O O Si O O O O O Si Si O Si O O O O O Si O O Si O Si O Si Si Si O O Si O O O O Hf Hf O Hf Hf O O Hf O O O Hf O O O O O O O Hf O Hf O O O O O Hf Hf O O O Hf Hf Hf O Hf O Hf O O O Hf O Hf O O O O O Hf O O O O O Hf O O Hf O Hf O O O Hf O O Hf Hf O O O Li O Ga O Li Li Ga O Li Li Li O", "tags": "11001100000011010001100001110101101101101100000100001011100001010101011112222112122221212122212121222122211211112112121221211112221211111111221211111111111111", "positions_angstrom": [[10.302, 5.514, 12.84], [3.038, 4.521, 10.326], [2.245, 6.961, 6.264], [9.739, 0.756, 5.477], [0.31, 10.303, 12.416], [7.138, 9.945, 10.508], [4.377, 3.445, 7.045], [8.325, 4.834, 6.826], [2.793, 5.748, 7.192], [3.972, 4.904, 6.413], [1.731, 2.239, 9.116], [9.006, 8.667, 5.805], [5.246, 1.059, 12.218], [4.1, 1.954, 12.897], [6.05, 4.673, 9.054], [7.7, 9.204, 11.905], [5.438, 9.182, 6.882], [8.047, 7.608, 6.602], [8.058, 1.578, 7.248], [1.935, 2.311, 11.721], [3.498, 7.323, 10.811], [2.16, 9.079, 8.015], [0.265, 2.458, 7.054], [9.608, 6.411, 8.837], [4.755, 3.789, 8.606], [6.963, 3.82, 10.048], [2.866, 5.835, 12.646], [0.135, 8.944, 11.59], [3.973, 8.956, 6.206], [8.823, 3.593, 11.76], [6.451, 1.424, 7.126], [9.097, 8.465, 11.45], [4.837, 10.052, 18.31], [10.213, 9.863, 7.684], [9.861, 4.844, 11.469], [0.523, 4.149, 10.567], [1.187, 9.284, 5.607], [5.4, 5.864, 9.951], [4.846, 0.919, 17.376], [9.506, 5.06, 7.938], [9.29, 5.955, 10.368], [2.538, 2.092, 13.294], [5.422, 9.258, 8.525], [1.712, 4.614, 7.664], [3.032, 2.526, 6.932], [6.487, 8.022, 6.475], [5.645, 2.652, 6.414], [3.734, 5.984, 9.97], [9.346, 2.083, 6.388], [3.34, 6.514, 8.505], [2.411, 8.58, 6.479], [6.914, 4.845, 7.673], [5.615, 10.465, 13.371], [8.411, 7.38, 8.211], [0.591, 9.559, 10.109], [6.571, 8.084, 12.345], [1.898, 3.354, 10.449], [0.404, 7.352, 8.608], [8.251, 6.157, 5.889], [1.647, 2.975, 7.686], [6.047, 0.08, 6.322], [2.76, 7.378, 12.264], [5.942, 1.275, 8.659], [7.211, 3.477, 11.608], [10.173, 9.781, 6.064], [5.844, 10.424, 9.62], [8.738, 3.546, 5.904], [4.784, 0.364, 10.806], [0.667, 8.96, 8.628], [6.583, 4.631, 12.547], [1.218, 7.821, 11.966], [6.551, 2.02, 11.943], [4.873, 5.275, 14.655], [1.894, 4.696, 20.99], [8.891, 4.69, 20.996], [0.142, 0.554, 20.699], [0.147, 7.279, 22.092], [7.212, 0.644, 14.762], [8.533, 2.302, 17.872], [7.145, 5.805, 20.712], [10.224, 6.397, 14.688], [7.145, 0.556, 20.705], [5.396, 6.136, 22.523], [0.126, 3.276, 20.508], [3.643, 2.026, 22.091], [10.212, 8.288, 14.268], [1.892, 0.886, 22.509], [5.705, 7.917, 15.295], [5.391, 3.324, 22.476], [8.088, 10.154, 13.162], [1.902, 8.579, 22.455], [3.661, 8.528, 20.503], [0.138, 2.028, 22.091], [7.715, 10.112, 16.395], [3.652, 7.282, 22.091], [0.377, 4.334, 16.681], [8.898, 8.577, 22.469], [1.884, 7.126, 18.776], [1.898, 6.14, 22.515], [1.885, 3.326, 22.458], [5.397, 9.941, 20.987], [1.736, 5.838, 17.16], [8.894, 0.881, 22.516], [3.646, 0.556, 20.697], [5.402, 8.578, 22.466], [7.088, 3.676, 18.259], [5.037, 6.39, 16.438], [5.397, 4.69, 20.999], [1.985, 9.691, 18.798], [3.594, 8.328, 18.43], [3.584, 4.814, 16.945], [0.2, 10.2, 14.456], [5.388, 0.881, 22.514], [8.787, 4.652, 18.893], [0.032, 7.032, 16.903], [7.141, 2.027, 22.098], [1.697, 5.944, 15.1], [8.893, 9.94, 20.989], [2.347, 3.384, 14.229], [8.9, 6.134, 22.52], [3.651, 3.277, 20.51], [3.264, 7.402, 16.68], [3.649, 5.803, 20.706], [0.355, 8.503, 18.256], [0.403, 9.777, 16.586], [5.415, 7.39, 18.175], [5.626, 2.177, 18.111], [8.884, 3.324, 22.474], [7.139, 3.274, 20.513], [1.895, 9.945, 20.983], [8.409, 5.631, 14.826], [0.143, 5.802, 20.706], [3.754, 3.431, 18.366], [0.501, 1.721, 17.567], [10.392, 3.398, 18.323], [9.231, 9.698, 18.773], [1.824, 0.946, 14.176], [6.567, 4.868, 16.702], [9.293, 0.522, 17.216], [5.352, 4.557, 18.976], [0.141, 8.527, 20.506], [7.149, 7.281, 22.098], [6.832, 4.525, 14.614], [7.151, 8.526, 20.508], [7.112, 2.616, 14.786], [1.857, 4.272, 18.83], [6.132, 9.196, 16.738], [9.391, 1.007, 15.13], [5.289, 8.584, 13.643], [3.533, 8.408, 13.219], [6.926, 7.175, 19.174], [1.853, 0.535, 17.473], [3.07, 5.054, 14.23], [5.403, 0.535, 15.939], [1.069, 2.819, 15.639], [0.96, 0.81, 10.916], [6.373, 6.343, 11.671], [3.362, 1.655, 17.417]]}, "structure_after_r2SCAN": {"cell_angstrom": [10.5, 10.5, 28.0], "elements": "O O O O O O Si Si Si O O O Si O Si Si Si Si O O O O O Si O O O Si O O Si O O O Si O O O Si O O Si O O O O O Si Si O Si O O O O O Si O O Si O Si O Si Si Si O O Si O O O O Hf Hf O Hf Hf O O Hf O O O Hf O O O O O O O Hf O Hf O O O O O Hf Hf O O O Hf Hf Hf O Hf O Hf O O O Hf O Hf O O O O O Hf O O O O O Hf O O Hf O Hf O O O Hf O O Hf Hf O O O Li O Ga O Li Li Ga O Li Li Li O", "tags": "11001100000011010001100001110101101101101100000100001011100001010101011112222112122221212122212121222122211211112112121221211112221211111111221211111111111111", "positions_angstrom": [[10.305, 5.608, 12.817], [3.018, 4.573, 10.3], [2.245, 6.961, 6.264], [9.739, 0.756, 5.477], [0.363, 10.497, 12.277], [7.12, 10.064, 10.533], [4.377, 3.445, 7.045], [8.325, 4.834, 6.826], [2.793, 5.748, 7.192], [3.972, 4.904, 6.413], [1.731, 2.239, 9.116], [9.006, 8.667, 5.805], [5.146, 1.175, 12.178], [3.964, 1.966, 12.909], [6.05, 4.673, 9.054], [7.75, 9.378, 11.929], [5.438, 9.182, 6.882], [8.047, 7.608, 6.602], [8.058, 1.578, 7.248], [1.866, 2.456, 11.723], [3.527, 7.428, 10.746], [2.16, 9.079, 8.015], [0.265, 2.458, 7.054], [9.608, 6.411, 8.837], [4.755, 3.789, 8.606], [6.968, 3.807, 10.028], [2.869, 5.929, 12.539], [0.168, 9.069, 11.584], [3.973, 8.956, 6.206], [8.781, 3.684, 11.805], [6.451, 1.424, 7.126], [9.118, 8.627, 11.429], [4.746, 10.616, 18.217], [10.213, 9.863, 7.684], [9.834, 4.917, 11.471], [0.467, 4.228, 10.508], [1.187, 9.284, 5.607], [5.406, 5.885, 9.925], [4.714, 1.434, 17.219], [9.506, 5.06, 7.938], [9.233, 6.014, 10.37], [2.42, 2.285, 13.312], [5.422, 9.258, 8.525], [1.712, 4.614, 7.664], [3.032, 2.526, 6.932], [6.487, 8.022, 6.475], [5.645, 2.652, 6.414], [3.739, 6.035, 9.981], [9.346, 2.083, 6.388], [3.34, 6.514, 8.505], [2.411, 8.58, 6.479], [6.914, 4.845, 7.673], [5.643, 10.593, 13.284], [8.411, 7.38, 8.211], [0.63, 9.599, 10.076], [6.656, 8.237, 12.385], [1.854, 3.441, 10.429], [0.404, 7.352, 8.608], [8.251, 6.157, 5.889], [1.647, 2.975, 7.686], [6.047, 0.08, 6.322], [2.784, 7.487, 12.202], [5.942, 1.275, 8.659], [7.169, 3.601, 11.616], [10.173, 9.781, 6.064], [5.819, 10.449, 9.619], [8.738, 3.546, 5.904], [4.734, 0.449, 10.769], [0.667, 8.96, 8.628], [6.529, 4.839, 12.422], [1.24, 7.937, 11.95], [6.451, 2.176, 12.022], [4.812, 5.778, 14.529], [1.725, 5.32, 20.763], [8.722, 5.314, 20.769], [-0.027, 1.178, 20.471], [-0.022, 7.903, 21.864], [7.06, 1.08, 14.624], [8.408, 2.854, 17.753], [6.976, 6.429, 20.484], [10.134, 6.68, 14.588], [6.976, 1.18, 20.478], [5.228, 6.76, 22.295], [-0.042, 3.9, 20.28], [3.474, 2.65, 21.864], [10.118, 8.565, 14.098], [1.723, 1.51, 22.281], [5.712, 8.297, 15.299], [5.222, 3.948, 22.248], [8.195, 10.399, 13.143], [1.733, 9.203, 22.227], [3.492, 9.152, 20.276], [-0.031, 2.652, 21.863], [7.562, 10.611, 16.268], [3.483, 7.905, 21.864], [0.138, 4.95, 16.405], [8.729, 9.2, 22.241], [1.749, 7.712, 18.6], [1.729, 6.763, 22.287], [1.717, 3.95, 22.23], [5.228, 10.565, 20.76], [1.625, 6.407, 16.988], [8.725, 1.505, 22.289], [3.478, 1.18, 20.469], [5.233, 9.202, 22.239], [6.95, 4.203, 18.109], [4.946, 6.817, 16.402], [5.228, 5.314, 20.772], [1.82, 10.283, 18.53], [3.437, 8.902, 18.234], [3.43, 5.246, 16.682], [-0.169, 10.543, 14.234], [5.22, 1.505, 22.287], [8.635, 5.245, 18.677], [-0.069, 7.556, 16.727], [6.972, 2.651, 21.871], [1.663, 6.381, 14.922], [8.724, 10.564, 20.762], [2.345, 3.624, 14.206], [8.731, 6.758, 22.293], [3.482, 3.901, 20.283], [3.161, 7.871, 16.529], [3.48, 6.427, 20.479], [0.194, 9.072, 18.055], [0.163, 10.282, 16.367], [5.257, 7.948, 18.071], [5.481, 2.723, 17.912], [8.716, 3.948, 22.247], [6.97, 3.898, 20.286], [1.726, 10.569, 20.756], [8.276, 6.042, 14.608], [-0.025, 6.426, 20.478], [3.593, 3.937, 18.156], [0.36, 2.335, 17.253], [10.231, 3.992, 18.071], [9.079, 10.29, 18.577], [1.551, 1.241, 14.176], [6.5, 5.385, 16.556], [9.142, 1.098, 17.012], [5.162, 5.131, 18.732], [-0.028, 9.151, 20.278], [6.981, 7.905, 21.87], [6.697, 4.946, 14.493], [6.982, 9.149, 20.281], [6.918, 3.044, 14.76], [1.69, 4.862, 18.584], [6.027, 9.649, 16.657], [9.164, 1.524, 14.943], [5.304, 8.738, 13.595], [3.576, 8.519, 13.137], [6.828, 7.806, 18.977], [1.673, 1.067, 17.07], [3.014, 5.329, 14.22], [5.235, 0.991, 15.784], [0.791, 3.262, 15.449], [1.134, 0.858, 10.767], [6.456, 6.554, 11.531], [3.225, 2.146, 17.254]]}, "run_times": ["melt and quench of 2 cells with the learned potential PET-MAD, 64 runs (158 atoms): 2,067 to 6,569 s each on 4 vCPUs (AMD EPYC, Intel Xeon).", "r²SCAN relaxation, 126 runs (158 atoms): 96 to 869 s each on 16 vCPUs (AMD EPYC, Intel Xeon).", "HSE06 single point, 4 runs (158 atoms): 362 to 880 s each on 16 vCPUs (AMD EPYC, Intel Xeon)."]}